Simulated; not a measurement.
{"formula": "TlI", "space_group": "Pm-3m", "property": "relaxed structure and ground state", "method": {"name": "LDA", "program": "dft", "in_general": "The crystal is relaxed with density functional theory in a plane-wave PAW code, using LDA, the local density approximation, with spin. DFT starts from a learned potential's guess (PET-MAD or PET-OMat) where that lies near the starting structure, and from the starting structure too where the guess goes far. A few collinear magnetic orders are tried wherever a moment survives, and the relaxation keeps the starting symmetry unless such an order lowers it. All this is at 0 K, for perfectly ordered crystals, without zero-point energy, spin–orbit coupling, a Hubbard U or long-range dispersion forces.", "caveats": ["Spin–orbit coupling, which is left out, may narrow this gap. In our tests on 202 insulators with thallium, pooled over methods from PBE and r²SCAN to hybrids and G₀W₀, it took 0.15 eV off the gap in the median, and up to 1.0.", "Its PAW files were made for PBE, and in tests two programs' LDA formation energies typically differed by 0.01 eV per atom, and by 0.02 in oxides."]}, "structure": {"cell": {"a": 4.063}, "sites": [["Tl", "1a", 0, 0, 0], ["I", "1b", 0.5, 0.5, 0.5]], "relaxed_in": "LDA", "starting_structure": "a calculated one from the Materials Project", "before_relaxation": {"space_group": "Pm-3m", "cell": {"a": 4.238}, "sites": [["Tl", "1a", 0, 0, 0], ["I", "1b", 0.5, 0.5, 0.5]]}}, "values": {"volume_Å3_per_atom": 33.53, "density_g_per_cm3": 8.2, "formation_energy_eV_per_atom": -0.533, "band_gap_eV": 1.09, "least_direct_gap_eV": 1.59, "magnetic_order": "none"}, "notes_on_the_results": {"notes": ["Relaxed TlI: space group Pm-3m, 2 atoms in the primitive cell, 33.53 Å³ per atom, 8.20 g/cm³", "Neighbours: Tl has 8 I at 3.52 Å [TlI₈ cube]. I has 8 Tl at 3.52 Å.", "Formation energy: −0.533 eV per atom, from hcp Tl (space group P6_3/mmc) and solid I₂ (space group Cmce).", "Magnetism: no moments survive from a start with parallel spins.", "Band gap (LDA): 1.09 eV, indirect, from a point near k = (0.18, 0.18, 0.16) to R. The least direct gap is 1.59 eV, at X. Spin–orbit coupling, which is left out, may narrow this gap. In our tests on 202 insulators with thallium, pooled over methods from PBE and r²SCAN to hybrids and G₀W₀, it took 0.15 eV off the gap in the median, and up to 1.0. Here k is in the reciprocal axes of the conventional cell."]}, "run_times": {"this_calculation": ["LDA single point (2 atoms, 128 k-points, spin-polarised): 4 s on 4 vCPUs (Intel Xeon).", "LDA relaxation, 2 runs (2 atoms): 3 s (128 k-points, 5 steps) and 10 s (9×9×9 k-mesh, 4 steps) on 4 vCPUs (Intel Xeon).", "LDA single point with band energies, 3 runs (2 atoms, 128 k-points): from 2 s (bands at 50 k-points) to 4 s (bands at 11 k-points) on 4 vCPUs (Intel Xeon), summing to 8 s.", "Together these used 1.7 vCPU-minutes."]}}